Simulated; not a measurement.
{"formula": "C16H14CoN4O2S2", "space_group": "P-1", "property": "orbital make-up of the electronic states", "method": {"name": "r²SCAN+rVV10, with Löwdin's projections of the states", "program": "our DFT code", "known_error": "In our tests on 61 crystals, our DFT code and VASP agreed within 0.05 eV on a centre and 1 point on a share nine times in ten, but another choice of orbitals often changes a share by 10 to 60% of itself, and typically moves a centre by 0.1 eV, or by 0.3 for an early metal's d and 0.7 for a metal's p."}, "notes": ["Our DFT code projects the states on free atoms' orbitals, made orthogonal by Löwdin's method, and our own script averages over energy, so counts and shares are approximate.", "A shell's centre is the mean energy of the middle 80% of its filled states, over all its element's atoms, and its marks are the means around their 10% and 90% points. Its count includes its share of the bonds, so a formally empty shell has one too.", "What a shell has below the lowest energy that is counted, as in the 2s bands of N, O and F, is left out, so its count can be short.", "Energies are from the valence-band top, and states are counted down to −12 eV. A shell may have gaps between its marks, so its centre is a mean and needn't be a level. Weight in a distant band can pull a mark far out, and the centre too.", "The shares of the highest filled and the lowest empty state are means over any states that are degenerate with them. Those within 0.3 eV can differ, since a flatter band nearby can outweigh that state.", "The rest of the states lies in shells that aren't named, such as most elements' outer s, or in no orbital, as between the atoms. Most metals' empty p shells aren't projected on, so their neighbours' counts and shares take in part of that weight.", "The remaining notes are on the crystal's structure and ground state.", "Without a U, the gap in r²SCAN+rVV10 of a compound with moments on an open d shell can be several times too narrow.", "r²SCAN+rVV10 can choose the wrong magnetic order, or give one to a crystal that really has none."], "caution": "The crystal's structure or ground state is in some doubt; see the notes after the results.", "values": {"filled_shells": {"Co 3d": {"electrons_per_atom": 7.3, "centre_eV": -2.08, "lower_mark_eV": -4.9, "upper_mark_eV": -0.1}, "C 2p": {"electrons_per_atom": 2.6, "centre_eV": -5.55, "lower_mark_eV": -9.0, "upper_mark_eV": -2.4}, "O 2p": {"electrons_per_atom": 4.5, "centre_eV": -4.14, "lower_mark_eV": -7.4, "upper_mark_eV": -1.3}, "N 2p": {"electrons_per_atom": 3.7, "centre_eV": -4.84, "lower_mark_eV": -8.8, "upper_mark_eV": -1.5}, "H 1s": {"electrons_per_atom": 0.7, "centre_eV": -6.19, "lower_mark_eV": -9.8, "upper_mark_eV": -4.1}, "S 3p": {"electrons_per_atom": 4.3, "centre_eV": -2.84, "lower_mark_eV": -6.7, "upper_mark_eV": -0.7}}, "shares_within_0.3_eV_of_the_valence_band_top_percent": {"Co 3d": 64, "S 3p": 22, "N 2p": 9, "C 2p": 3, "the rest": 2}, "shares_within_0.3_eV_of_the_conduction_band_bottom_percent": {"Co 3d": 54, "C 2p": 27, "N 2p": 7, "O 2p": 6, "S 3p": 3, "H 1s": 1, "the rest": 2}, "shares_of_the_highest_filled_state_percent": {"Co 3d": 56, "S 3p": 27, "N 2p": 12, "C 2p": 2, "the rest": 3}, "shares_of_the_lowest_empty_state_percent": {"Co 3d": 54, "C 2p": 27, "N 2p": 6, "O 2p": 6, "S 3p": 3, "H 1s": 1, "the rest": 2}}, "structure": {"cell": {"a": 5.568, "b": 8.272, "c": 10.01, "alpha": 79.19, "beta": 85.57, "gamma": 67.53}, "sites": [["Co", "1a", 0, 0, 0], ["C", "2i", 0.0102, 0.5113, 0.7586], ["C", "2i", 0.057, 0.3574, 0.8539], ["C", "2i", 0.1039, 0.1594, 0.4536], ["C", "2i", 0.1845, 0.4402, 0.3373], ["C", "2i", 0.2495, 0.2792, 0.4471], ["C", "2i", 0.2639, 0.7011, 0.2338], ["C", "2i", 0.3241, 0.5494, 0.3308], ["C", "2i", 0.5833, 0.9001, 0.8724], ["O", "2i", 0.4183, 0.2507, 0.5289], ["N", "2i", 0.0753, 0.7492, 0.1418], ["N", "2i", 0.243, 0.0644, 0.1008], ["H", "2i", 0.1065, 0.7675, 0.5447], ["H", "2i", 0.1257, 0.5904, 0.7613], ["H", "2i", 0.1482, 0.0954, 0.3636], ["H", "2i", 0.163, 0.0583, 0.5443], ["H", "2i", 0.207, 0.3172, 0.9294], ["H", "2i", 0.3675, 0.7889, 0.23], ["H", "2i", 0.4791, 0.518, 0.4014], ["S", "2i", 0.3439, 0.8476, 0.8386]], "relaxed_in": "r²SCAN+rVV10", "starting_structure": "a measured one from the Crystallography Open Database"}, "ground_state": {"method": "r²SCAN+rVV10", "program": "our DFT code", "energy_above_hull_meV_per_atom": 253, "magnetic_order": "antiferromagnetic"}, "notes_on_the_results": {"notes": ["The remaining notes are on the crystal's structure and ground state.", "The crystal's relaxation moved far from the starting structure.", "Its volume ends 9% smaller than in the measured structure from which it began. The calculation leaves out thermal and zero-point expansion.", "An atom of Co has a shortest bond of 2.02 Å, against 2.22 in the starting structure."]}, "run_times": {"this_property": ["Our DFT code, r²SCAN+rVV10 single point with density of states (78 atoms, 36 k-points, 288-point k-mesh for the density of states, spin-polarised): 12 min on 16 vCPUs (AMD EPYC)."]}}